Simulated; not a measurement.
{"formula": "KNa2NpO4", "space_group": "Fmmm", "property": "relaxed structure and formation energy", "method": {"name": "r²SCAN", "program": "dft", "known_error": "On compounds of Pa to Cm in our tests, with or without rVV10, it missed over 50 measured formation enthalpies by 0.07 to 0.08 eV per atom and 147 volumes by 2.2% on average."}, "notes": ["A learned potential took the relaxation's first steps, and DFT finished it. No distortion of lower symmetry was looked for, except any that an order of spins or orbitals brings, so the crystal may be unstable against one.", "The values with spin–orbit coupling rest on a further run, with no atom moved and the spins started along c. All the others leave it out. With Pa to Cm we haven't tested the coupling's effect on the formation energy against measurement, and it can differ much between functionals and between programs.", "The hull is built from a list of measured and predicted phases of these elements, in the same method. Most of those were relaxed by a learned potential and then loosely by DFT, which in a few left the potential's cell as it was.", "In our tests the cohesive energies of Th to Cm missed by up to 1 eV per atom.", "A label such as Na1 counts that element's sites, in the structure's order.", "The formation energy is relative to bcc K, bcc Na, α-Np and O₂ molecules.", "Our list of phases has no other structure of this formula, so none was compared.", "A partly filled 5f shell has several states in r²SCAN, and a calculation can end in one that is up to 0.1 eV per atom above the lowest, with another gap and another ranking of the magnetic orders.", "The moments on neptunium are the spins alone, without the orbital moment, which opposes the spin and is usually as large or larger. The real moments on neptunium, and their order, may be quite different, or they may vanish.", "Neptunium has no stable isotope, so this crystal is radioactive.", "Its gap is called direct or indirect in the zone of the magnetic cell, which is twice as large as the crystal's primitive cell and folds its bands. r²SCAN puts the filled 5f levels of neptunium too high and the empty ones too low, so the real gap may be much wider than r²SCAN's, as it was by 1.5 to 2 eV in our tests of three dioxides.", "With spin–orbit coupling a gap in r²SCAN is usually too narrow, so it needn't be nearer the real one than the gap without.", "r²SCAN can choose the wrong magnetic order, or give one to a crystal that really has none."], "caution": "Some of these results are doubtful; see the notes after them.", "values": {"formation_energy_eV_per_atom": -2.499, "energy_above_hull_meV_per_atom": 18, "cohesive_energy_eV_per_atom": 4.84, "band_gap_eV": 1.24, "gap_is_direct": true, "least_direct_gap_eV": 1.24, "density_g_per_cm3": 5.62, "volume_Å3_per_atom": 14.27, "magnetic_order": "antiferromagnetic", "kind_of_order_is_decided_in_this_method": false, "net_moment_μB_per_formula_unit": 0.0, "formation_energy_with_spin_orbit_eV_per_atom": -2.516, "band_gap_with_spin_orbit_eV": 1.09, "dimensions_of_bonding": 3, "is_polar": false, "nearest_neighbours_Å": {"Np–O": 1.97, "Na–O": 2.38, "K–O": 2.57}, "neighbours": {"K": "6 O (2 at 2.57, 2 at 2.63 and 2 at 2.81 Å) [KO₆ octahedron, angles 82 to 110°]", "Na1": "6 O (2 at 2.41 and 4 at 2.51 Å) [NaO₆ octahedron, angles 74 to 106°]", "Na2": "6 O (2 at 2.38 and 4 at 2.45 Å) [NaO₆ octahedron, angles 80 to 100°]", "Np": "6 O (2 at 1.97, 2 at 2.26 and 2 at 2.38 Å, the nearest two 177° apart) [NpO₆ octahedron, uneven bonds, angles 75 to 96°]", "O1": "2 Np at 2.38 Å, 2 Na at 2.38 Å and 2 K at 2.57 Å", "O2": "2 Np at 2.26 Å, 2 Na at 2.41 Å and 2 K at 2.63 Å", "O3": "1 Np at 1.97 Å, 4 Na (2 at 2.45 and 2 at 2.51 Å) and 1 K at 2.81 Å"}, "shortest_distances_of_other_pairs_Å": {"K–K": 3.04, "K–Na": 3.33, "Na–Np": 3.37, "Na–Na": 3.39, "K–Np": 3.46, "Np–Np": 3.58}, "lowest_mixture_of_other_formulas": [{"formula": "Na3NpO4", "space_group": "Fmmm", "share_of_atoms": 0.667, "formation_energy_eV_per_atom": -2.541}, {"formula": "K3NpO4", "space_group": "P2/c", "share_of_atoms": 0.333, "formation_energy_eV_per_atom": -2.47, "structure_is_from": "Alexandria"}], "energy_above_that_mixture_meV_per_atom": 18}, "structure": {"cell": {"a": 7.073, "b": 9.531, "c": 13.544}, "sites": [["K", "8i", 0, 0, 0.1121], ["Na", "8e", 0.25, 0.25, 0], ["Na", "8f", 0.25, 0.25, 0.25], ["Np", "8i", 0, 0, 0.3678], ["O", "8d", 0.25, 0, 0.25], ["O", "8g", 0.304, 0, 0], ["O", "16m", 0, 0.2065, 0.3719]], "relaxed_in": "r²SCAN", "before_relaxation": {"source": "a calculated one, made by putting other elements into a structure from the Materials Project or the Crystallography Open Database and relaxing it with the learned potential PET-OMat", "space_group": "Fmmm", "cell": {"a": 7.124, "b": 9.718, "c": 13.567}, "sites": [["K", "8i", 0, 0, 0.1129], ["Na", "8e", 0.25, 0.25, 0], ["Na", "8f", 0.25, 0.25, 0.25], ["Np", "8i", 0, 0, 0.3683], ["O", "8d", 0.25, 0, 0.25], ["O", "8g", 0.3059, 0, 0], ["O", "16m", 0, 0.2045, 0.3724]]}}, "notes_on_the_results": {"notes": ["Through its 6 O, each Na shares edges with 4 Na and 4 Np, and corners with 6 Na (Na–O–Na 161 to 180°). Through its 6 O, Np shares edges with 8 Na and 1 Np, and corners with 2 Np (Np–O–Np 180°). That count leaves out K.", "The magnetic order is undecided, since the lowest states are too close to rank with confidence.", "The gap depends on the order: in r²SCAN and on the same k-points, another state, with a net moment of 2.0 μB per formula unit, has a gap that is 0.15 eV narrower.", "In its magnetic order, a distortion strains the crystal by up to 0.3% and shifts atoms by up to 0.01 Å, which is averaged out in the structure that is given.", "Its band edges weren't searched for again with spin–orbit coupling, so its gap with that may be too wide."]}, "run_times": {"relaxation_and_ground_state": ["The learned potential PET-OMat, first guess at the structure, which DFT may not use (16 atoms): 10 s on 4 vCPUs (Intel Xeon).", "r²SCAN single point, 6 runs (16 atoms): from 10 s (72 k-points, light settings) to 64 s (72 k-points, spin-polarised, light settings) on 4 vCPUs (Intel Xeon), summing to 4.1 min.", "r²SCAN single point, 28 runs (spin-polarised): from 12 s (32 atoms, 48 k-points, light settings) to 4.9 min (32 atoms, 64 k-points, light settings) on 16 vCPUs, summing to 43 min.", "r²SCAN relaxation, 3 runs (spin-polarised, 6 steps): from 1.7 min (16 atoms, 189 k-points) to 4.9 min (16 atoms, 384 k-points) on 16 vCPUs (Intel Xeon), summing to 10 min.", "r²SCAN single point with band energies, 3 runs (32 atoms, spin-polarised): from 58 s (18 k-points, bands at 12 k-points) to 7.3 min (100 k-points, bands at 87 k-points) on 16 vCPUs, summing to 11 min.", "r²SCAN+SOC single point with band energies (32 atoms, 18 k-points, bands at 12 k-points): 6.7 min on 16 vCPUs (Intel Xeon).", "Together these used 19 vCPU-hours."]}}